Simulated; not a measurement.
{"formula": "CsTl2CaCl5", "space_group": "Immm", "property": "electric field gradients and quadrupole couplings", "method": {"name": "r²SCAN+rVV10", "program": "dft", "known_error": "In our tests on 74 crystals, 83 quadrupole couplings of various elements lay typically 10% from the measured ones, and within 25% four times in five, though small ones can be far off."}, "notes": ["The gradients are for atoms at rest. Vzz is the tensor's principal value of largest size. A coupling is the size of eQVzz/h, for the isotope's tabulated quadrupole moment Q (Stone, IAEA, INDC(NDS)-0833, 2021). A site's number counts its element's sites in the structure's order.", "Spin–orbit coupling is left out, which can move the gradients at and beside Tl. In our tests it moved some heavy elements' by next to nothing, and Bi's in Bi₂Se₃ by over half.", "We haven't compared a gradient at Tl with measurement, so the known error doesn't cover it.", "The remaining notes are on the crystal's structure and ground state.", "Without spin–orbit coupling, the gap in r²SCAN+rVV10 of a halide of Tl or Pb is typically about 10% too narrow.", "With spin–orbit coupling a gap in r²SCAN+rVV10 is usually too narrow, so it needn't be nearer the real one than the gap without."], "caution": "Some of these results are doubtful; see the notes after them.", "structure": {"cell": {"a": 5.203, "b": 7.499, "c": 15.221}, "sites": [["Cs", "2a", 0, 0, 0], ["Tl", "4j", 0.5, 0, 0.2901], ["Ca", "2c", 0.5, 0.5, 0], ["Cl", "2d", 0.5, 0, 0.5], ["Cl", "8l", 0, 0.2482, 0.3704]], "relaxed_in": "r²SCAN+rVV10", "starting_structure": "a calculated one from the Alexandria database"}, "values": {"sites": {"Cs": {"Vzz_1e21_V_per_m2": 3.8, "asymmetry": 0.61, "isotope": "133Cs", "quadrupole_coupling_size_MHz": 0.315, "highest_NQR_line_MHz": 0.065}, "Tl": {"Vzz_1e21_V_per_m2": -7.91, "asymmetry": 0.61}, "Ca": {"Vzz_1e21_V_per_m2": 0.75, "asymmetry": 0.74, "isotope": "43Ca", "quadrupole_coupling_size_MHz": 0.738, "highest_NQR_line_MHz": 0.149}, "Cl1": {"Vzz_1e21_V_per_m2": -1.41, "asymmetry": 0.68, "Vzz_axis": "along b", "isotope": "35Cl", "quadrupole_coupling_size_MHz": 2.78, "highest_NQR_line_MHz": 1.49}, "Cl2": {"Vzz_1e21_V_per_m2": -2.09, "asymmetry": 0.94, "Vzz_axis": "at 75° to its shortest bond (to Ca)", "isotope": "35Cl", "quadrupole_coupling_size_MHz": 4.12, "highest_NQR_line_MHz": 2.35}}}, "ground_state": {"method": "r²SCAN+rVV10", "program": "dft", "energy_above_hull_meV_per_atom": 55, "magnetic_order": "none"}, "notes_on_the_results": {"notes": ["By Löwdin's projections, Cl1's p orbital along the axis of Vzz holds 1.85 electrons, and the two across it 1.81 each on average; Cl2's p orbital along the axis of Vzz holds 1.86 electrons, and the two across it 1.82 each on average. These counts move charge from anions to cations, so they compare only between sites with like neighbours, and to about 0.03 electron. In our tests an imbalance of under 0.2 electron followed the gradient poorly.", "Where the asymmetry is near 1, Vzz's sign and axis say little."]}, "run_times": {"this_property": ["r²SCAN+rVV10 single point with electric field gradients (9 atoms, 135 k-points): 26 s on 4 vCPUs (Intel Xeon).", "r²SCAN+rVV10 single point (9 atoms, 135 k-points): 31 s on 4 vCPUs (Intel Xeon).", "Together these used 3.8 vCPU-minutes."]}}